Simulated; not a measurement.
{"formula": "Gd3Ga5O12", "space_group": "Ia-3d", "property": "the gap in a hybrid made for molecules, with unscreened exchange at long range", "method": {"name": "a long-range corrected hybrid, starting from the crystal as relaxed in r²SCAN", "program": "dft", "settings": {"hybrid": "CAM-B3LYP"}, "run_in": "CAM-B3LYP", "as_run": ["The DFT code calculated the crystal as relaxed in r²SCAN, with no atom moved and in its magnetic order, in CAM-B3LYP, which has 19% exact exchange at short range and 65% at long range, with parameters fitted to molecules."], "in_general": "CAM-B3LYP (Yanai et al., 2004) and LC-ωPBE (Vydrov and Scuseria, 2006) lack a crystal's screening. Spin–orbit coupling and zero-point motion are left out. Allowing for those, in our tests CAM-B3LYP's gaps were 1 to 3 eV too wide in semiconductors and main-group oxides, and LC-ωPBE's 4 to 5, reaching 5 and 7 with partly filled d shells. CAM-B3LYP was within about 1 eV in alkali halides and alkaline-earth fluorides. The DFT code gives the levels and the moments. Our own scripts find the band edges, taking levels between the k-mesh's points from a like hybrid of shorter range."}, "notes": ["The DFT code calculated the crystal as relaxed in r²SCAN, with no atom moved and in its magnetic order, in CAM-B3LYP, which has 19% exact exchange at short range and 65% at long range, with parameters fitted to molecules."], "structure": {"cell": {"a": 12.376}, "sites": [["Gd", "24c", 0.125, 0, 0.25], ["Ga", "16a", 0, 0, 0], ["Ga", "24d", 0.375, 0, 0.25], ["O", "96h", 0.0287, 0.0539, 0.6493]], "relaxed_in": "r²SCAN", "starting_structure": "a measured one from the Crystallography Open Database"}, "values": {"band_gap_by_CAM-B3LYP_in_eV": 8.34}, "notes_on_the_results": {"notes": ["Band gap (CAM-B3LYP): 8.34 eV, direct, at Γ. r²SCAN's own gap is 4.05 eV, and direct.", "Moments in CAM-B3LYP: Gd 6.89 (6.88 before) μB, with a net moment of 0.00 μB per formula unit."]}, "run_times": {"this_calculation": ["CAM-B3LYP single point (80 atoms, 2×2×2 k-mesh, spin-polarised): 16 min on 32 vCPUs (AMD EPYC).", "The DFT code, double-range-separated hybrid single point with band energies (80 atoms, 2×2×2 k-mesh, bands at 1 k-point, spin-polarised): 12 min on 32 vCPUs (AMD EPYC).", "Together these used 15 vCPU-hours."]}}